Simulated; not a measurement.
{"formula": "C12H16N2O5S", "space_group": "P-1", "property": "refractive index and optical absorption", "method": {"name": "r²SCAN+rVV10 by independent particles, moved to HSE06's gap, without excitons, local fields, phonons or spin–orbit coupling", "program": "dft", "known_error": "In our tests on three crystals of molecules or rare-gas atoms the refractive index was 6 to 9% too high, partly because their relaxed cells are denser than the measured ones."}, "notes": ["Local fields, which are strong in a molecule or a molecular ion, would lower the index most along its bonds, and can halve the birefringence, though they hardly changed a carbonate's.", "The onsets rest on HSE06's gap, which is too narrow in such crystals, and leave out excitons, which lower a real edge and so take back much of that error, or reverse it. In our two tests, that gap lay 0.3 and 0.4 eV above the measured edge of absorption.", "Coordinates of k are in the reciprocal axes of the conventional cell.", "The remaining notes are on the crystal's structure and ground state.", "In a crystal of molecules, the gap in r²SCAN+rVV10 was typically 35 to 45% narrower than by G₀W₀ in our tests."], "structure": {"cell": {"a": 7.909, "b": 9.192, "c": 10.525, "alpha": 113.65, "beta": 105.85, "gamma": 93.99}, "sites": [["C", "2i", 0.0644, 0.2858, 0.4568], ["C", "2i", 0.1012, 0.2381, 0.5691], ["C", "2i", 0.133, 0.4688, 0.3487], ["C", "2i", 0.1799, 0.4154, 0.4677], ["C", "2i", 0.2037, 0.8106, 0.1699], ["C", "2i", 0.2549, 0.3198, 0.6913], ["C", "2i", 0.2386, 0.9695, 0.0336], ["C", "2i", 0.3009, 0.1196, 0.1795], ["C", "2i", 0.3343, 0.4948, 0.59], ["C", "2i", 0.3218, 0.9458, 0.3126], ["C", "2i", 0.3727, 0.4472, 0.7023], ["C", "2i", 0.4227, 0.0831, 0.2982], ["H", "2i", 0.0112, 0.1397, 0.5635], ["H", "2i", 0.0547, 0.7757, 0.6392], ["H", "2i", 0.0884, 0.7326, 0.9534], ["H", "2i", 0.0986, 0.3911, 0.9338], ["H", "2i", 0.1374, 0.988, 0.9506], ["H", "2i", 0.2046, 0.6283, 0.2882], ["H", "2i", 0.1833, 0.1577, 0.2087], ["H", "2i", 0.2325, 0.9919, 0.3766], ["H", "2i", 0.3089, 0.5111, 0.0112], ["H", "2i", 0.3511, 0.9398, -0.0077], ["H", "2i", 0.3693, 0.2177, 0.1666], ["H", "2i", 0.4236, 0.594, 0.5966], ["H", "2i", 0.4126, 0.8911, 0.3704], ["H", "2i", 0.4926, 0.5088, 0.7973], ["H", "2i", 0.4699, 0.1898, 0.4045], ["H", "2i", 0.4585, 0.9518, 0.7307], ["O", "2i", -0.0033, 0.4024, 0.2417], ["O", "2i", 0.1393, 0.6788, 0.1661], ["O", "2i", 0.1869, 0.1102, 0.7869], ["O", "2i", 0.2492, 0.5932, 0.3705], ["O", "2i", 0.4906, 0.2901, 0.9012], ["N", "2i", 0.1614, 0.8311, 0.0487], ["N", "2i", 0.2349, 0.3964, 0.9664], ["S", "2i", 0.2978, 0.2671, 0.8399]], "relaxed_in": "r²SCAN+rVV10", "starting_structure": "a measured one from the Crystallography Open Database"}, "values": {"refractive_index_at_long_wavelengths": 1.68, "electronic_permittivity": 2.82, "refractive_index_at_589_nm": 1.71, "refractive_index_at_589_nm_by_polarisation": {"at 41° from a": 1.53, "at 49° from a": 1.76, "at 21° from c": 1.84}, "birefringence_at_long_wavelengths": 0.274, "birefringence_at_589_nm": 0.311, "abbe_number": 29, "onset_of_direct_absorption_at_1_per_μm_eV": 4.75, "onset_above_band_gap_eV": 0.18, "onset_of_direct_absorption_at_10_per_μm_eV": 4.83, "direct_absorption_at_589_nm_per_μm": 0, "efficiency_of_an_ideal_solar_cell_0.5_μm_thick_by_direct_absorption_percent": 0.0}, "ground_state": {"method": "r²SCAN+rVV10", "program": "dft", "energy_above_hull_meV_per_atom": 167, "magnetic_order": "none"}, "notes_on_the_results": {"notes": ["Every transition is moved up by 0.97 eV, which makes the least direct gap 4.57 eV, as in HSE06. That is also its band gap, to within 0.02 eV.", "The transition across r²SCAN+rVV10's least direct gap, at the zone-boundary point k = (0.5, −0.5, 0), is forbidden or nearly so: its Kane energy 2|p|²/m is under 0.01 eV. The first transition at that point whose mean Kane energy is 1 eV or more lies 0.49 eV higher.", "Some polarisation reaches 1 per μm at 4.65 eV, and at 5.00 eV all of them do, a spread of 0.34 eV. The first polarisation lies at 12° from c and the last at 51° from b, 80° apart.", "Up to 12 eV, the mean ε₂, smoothed by 0.1 eV, has peaks of 3.4 at 5.1 eV, 2.4 at 6.2 eV, 2.3 at 6.6 eV and 0.63 at 7.6 eV.", "The remaining notes are on the crystal's structure and ground state.", "Its volume ends 6% smaller than in the measured structure from which it began. The calculation leaves out thermal and zero-point expansion."]}, "run_times": {"this_property": ["HSE06 single point with band energies (72 atoms, 12 k-points, bands at 7 k-points): 40 s on 32 vCPUs (Intel Xeon).", "r²SCAN+rVV10 single point with independent-particle optics (72 atoms, 36 k-points, 276 bands, k·p interpolation between the k-points): 97 s on 16 vCPUs (Intel Xeon).", "r²SCAN+rVV10 single point with independent-particle optics (72 atoms, 36 k-points, 1 k-point for the optics, 106 empty bands): 77 s on 16 vCPUs (Intel Xeon).", "Together these used 68 vCPU-minutes."]}}